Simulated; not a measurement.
{"material": "amorphous SiO₂/largely crystalline HfO₂ with an oxide layer of 75% Zr and 25% Pr", "family": "dipole layers between amorphous silica and largely crystalline hafnia", "design": {"dopant": "Pr", "codopant": "Zr", "share": 75}, "added_cations_1e14_per_cm2": {"Pr": 1.81, "Zr": 5.44}, "method": "Learned potentials made this structure. NEP89 quenched the two films, and PET-MAD relaxed them, and then, with every mass set to 25 u, melted the middle of the stack at 5000 K, held it at 3200 K for 4.5 ps, cooled it to 1400 K in 9 ps and then to 100 K, and relaxed it. r²SCAN in our DFT code at 500 eV (PAW, Γ point, dipole correction) then relaxed it for up to 12 steps, towards 0.12 eV/Å. Atoms tagged 0 stayed where the potentials put them, and those tagged 2 moved as one body. The undoped stacks' and crystalline oxides' values were calculated beforehand in our DFT code, with the same PAW files. A threshold shift is the vacuum step of a blank, which is the same stack with a layer of HfO₂, less this stack's. The learned potential is poor for open 4f shells, so it melted La in place of Pr, and only the DFT relaxation tells the two apart. There Pr is trivalent, with its 4f electrons held in the core, so their levels are left out of the gap.", "check_against_measurements": "This method missed its check: for six elements, differences between mean shifts were 0.32 V off, where 0.25 was allowed and predicting no change gives 0.44. That supports a large change's direction, and not its size. The other quantities are unchecked. No measured shift was compared for Pr. No measured shift was compared for Zr.", "limits": "There is no silicon channel, gate metal or fixed charge, and the layer was put at the interface by hand. The potentials have no explicit long-range electrostatics. PET-MAD's energies favour large dipoles more than r²SCAN's do, so it probably exaggerates differences between layers. The slab's free faces can set its gap. The melt's height is fixed by an assumed volume for each oxide, which the added thickness mostly repeats.", "note": "This is one small glass. Its step scatters from glass to glass by 0.6 to 1.2 V, depending on the layer, so only the mean of many is a prediction. A state's shares are as our DFT code divides it among the atoms, and another division would give other shares.", "caution": "Some of these results are doubtful; see the notes after them.", "zero_of_the_shifts": "The blank only adds HfO₂ to HfO₂, which should shift nothing, yet its vacuum step lies 0.26 ± 0.05 V from that of the stack with no layer, for an unknown cause. So the zero of these shifts is unsure by about that much, and those from the blank were mostly more negative than the measured ones.", "threshold_shift_of_all_cells_V": {"mean": -0.261, "standard_error": 0.068, "cells": 128, "mean_from_the_stack_with_no_layer": 0.004}, "r2SCAN": {"vacuum_step_hafnia_less_silica_eV": -1.147, "slab_gap_eV": 4.281, "highest_filled_state_shares": {"O": 0.94, "Si": 0.01, "Hf": 0.03, "Zr": 0.02, "Pr": 0.0}, "lowest_empty_state_shares": {"O": 0.36, "Si": 0.0, "Hf": 0.41, "Zr": 0.22, "Pr": 0.0}, "threshold_shift_V": -0.555, "largest_force_left_eV_per_angstrom": 0.093, "dopants": {"Pr": {"effective_coordination_number": 5.3, "oxygen_bond_angstrom": 2.425, "share_of_its_oxygens_on_Si": 0.36, "share_of_its_oxygens_on_Hf": 0.45}, "Zr": {"effective_coordination_number": 5.58, "oxygen_bond_angstrom": 2.1, "share_of_its_oxygens_on_Si": 0.38, "share_of_its_oxygens_on_Hf": 0.54}}, "Si_O_Si_bridges": 41, "oxygens_on_one_Si": 14, "O_O_bonds": 0}, "structure_from_the_learned_potentials": {"cell_angstrom": [10.5, 10.5, 29.0], "elements": "O O O O O Si Si Si Si O Si Si O O O O O O O O Si Si O O Si Si O O O O Si O O Si Si O O Si O O Si Si Si Si O Si O O O O O O Si Si O O O Si O O O O O Si O O O O O Si O O Hf O Hf Hf Hf Hf O O O O O O O O O O O Hf O O O O O O O O O O O O O O Hf Hf Hf O O O O O Hf Hf Hf O O O O O Hf Hf Hf Hf Hf Hf O Hf O Hf Hf O O O O O Hf Hf O O Hf O O O Zr O O O O Zr Pr O Zr Zr O O Zr O O O Zr O O Pr O O O", "tags": "01101001111001001110010101100011110000111111101110000111000000000011100122111121112121122122212112121221121221212121121212212222112211112122211211111111111111111111111", "positions_angstrom": [[1.5, 6.109, 8.498], [1.58, 8.33, 17.778], [0.673, 10.428, 11.418], [9.453, 1.032, 5.171], [9.081, 8.786, 11.479], [4.208, 8.184, 6.177], [9.647, 2.476, 5.966], [9.14, 5.036, 10.923], [10.093, 9.589, 10.49], [3.927, 8.614, 11.984], [7.211, 3.605, 9.315], [3.072, 6.487, 8.365], [7.533, 4.379, 7.868], [10.011, 4.605, 12.252], [8.498, 3.562, 5.553], [2.8, 2.696, 7.491], [2.287, 1.317, 9.817], [0.958, 2.71, 11.431], [5.32, 6.57, 11.586], [9.347, 2.106, 7.529], [7.524, 4.675, 6.281], [0.371, 3.297, 12.831], [7.769, 8.031, 7.61], [2.489, 1.044, 12.674], [6.704, 9.218, 7.64], [0.191, 6.985, 8.87], [7.871, 5.857, 11.488], [3.265, 4.152, 5.406], [8.193, 6.123, 5.897], [9.105, 8.671, 5.37], [1.671, 1.266, 11.291], [6.998, 8.755, 13.279], [9.304, 0.249, 9.641], [8.585, 8.757, 13.029], [9.963, 10.041, 5.683], [0.976, 9.902, 5.163], [5.645, 8.907, 6.455], [2.952, 1.328, 8.355], [5.865, 0.692, 11.097], [7.339, 1.469, 13.311], [6.336, 5.338, 11.666], [3.797, 7.106, 11.373], [8.787, 6.978, 15.352], [5.906, 1.345, 12.579], [9.899, 6.041, 9.916], [2.338, 2.895, 5.934], [9.69, 5.651, 15.804], [3.62, 6.904, 9.793], [6.149, 4.331, 10.355], [3.351, 7.867, 7.53], [0.69, 3.065, 5.802], [9.98, 10.101, 7.305], [4.397, 5.188, 6.044], [5.838, 0.66, 9.479], [6.102, 9.542, 9.141], [4.956, 2.64, 12.702], [5.934, 4.643, 5.841], [2.359, 10.478, 5.778], [3.961, 5.355, 7.613], [3.424, 9.337, 5.357], [2.252, 0.192, 7.411], [2.692, 1.472, 5.184], [4.458, 0.77, 8.619], [8.807, 7.499, 6.503], [10.143, 7.243, 7.366], [4.354, 6.725, 5.43], [0.341, 8.452, 9.596], [8.637, 3.712, 10.124], [6.716, 2.059, 9.126], [9.003, 0.622, 8.087], [7.481, 0.161, 7.657], [2.592, 6.332, 12.088], [3.904, 4.999, 23.408], [5.054, 3.248, 23.832], [7.926, 8.773, 19.664], [8.673, 1.199, 14.802], [8.212, 4.443, 16.811], [0.176, 6.767, 17.587], [10.304, 3.258, 23.837], [0.828, 1.236, 18.064], [1.327, 6.765, 20.083], [1.128, 5.005, 18.037], [2.612, 3.256, 23.783], [9.412, 9.955, 13.745], [5.374, 4.999, 22.019], [8.499, 3.292, 18.577], [4.538, 6.354, 16.777], [5.373, 8.501, 22.016], [10.3, 10.257, 23.831], [5.424, 6.913, 18.472], [7.859, 10.255, 23.782], [7.901, 8.505, 21.825], [5.375, 1.502, 22.014], [6.66, 10.316, 20.222], [2.609, 10.252, 23.779], [0.014, 0.515, 15.72], [3.487, 3.491, 18.479], [2.653, 1.508, 21.824], [9.636, 8.345, 18.715], [2.651, 8.506, 21.819], [8.908, 0.177, 19.108], [5.051, 10.251, 23.829], [5.049, 6.749, 23.831], [8.128, 0.159, 16.445], [5.063, 3.098, 17.276], [1.239, 10.258, 22.306], [2.209, 1.408, 19.461], [7.902, 5.004, 21.827], [10.3, 6.754, 23.832], [6.599, 8.632, 18.142], [7.857, 6.758, 23.782], [4.038, 3.858, 15.422], [6.493, 3.252, 22.307], [7.582, 1.614, 19.593], [1.243, 3.258, 22.308], [1.626, 10.111, 20.175], [6.893, 6.844, 20.108], [7.904, 1.507, 21.826], [4.058, 8.568, 18.189], [7.861, 3.255, 23.784], [2.406, 4.903, 19.558], [3.902, 8.5, 23.405], [9.152, 8.504, 23.41], [7.737, 4.913, 19.71], [6.489, 6.751, 22.307], [9.155, 5.004, 23.411], [2.608, 6.756, 23.775], [3.907, 1.501, 23.407], [8.916, 5.809, 18.3], [9.816, 10.075, 17.402], [6.49, 10.253, 22.306], [0.124, 8.506, 22.02], [1.496, 3.221, 20.227], [6.645, 3.295, 20.299], [4.808, 1.467, 16.114], [3.765, 0.613, 18.55], [9.156, 1.507, 23.411], [2.526, 8.333, 19.614], [0.125, 1.51, 22.02], [2.653, 5.001, 21.822], [1.238, 6.755, 22.304], [6.222, 1.625, 18.147], [4.266, 7.044, 14.385], [0.123, 5.005, 22.018], [3.89, 2.061, 14.342], [6.49, 3.868, 16.003], [10.221, 2.003, 13.564], [9.12, 2.936, 15.869], [4.673, 9.285, 15.748], [3.143, 7.884, 16.237], [0.944, 2.958, 16.366], [6.303, 4.986, 18.273], [5.024, 8.819, 13.634], [5.4, 5.416, 14.972], [6.178, 4.907, 13.226], [9.534, 8.115, 16.247], [1.109, 0.066, 14.057], [1.341, 3.975, 13.939], [2.203, 1.422, 15.159], [1.662, 6.549, 15.951], [5.226, 10.306, 17.459], [7.298, 6.401, 15.663], [5.019, 0.36, 13.596], [1.17, 6.359, 13.727], [9.128, 7.351, 13.776], [2.033, 8.92, 14.59], [3.845, 6.497, 19.629]]}, "structure_after_r2SCAN": {"cell_angstrom": [10.5, 10.5, 29.0], "elements": "O O O O O Si Si Si Si O Si Si O O O O O O O O Si Si O O Si Si O O O O Si O O Si Si O O Si O O Si Si Si Si O Si O O O O O O Si Si O O O Si O O O O O Si O O O O O Si O O Hf O Hf Hf Hf Hf O O O O O O O O O O O Hf O O O O O O O O O O O O O O Hf Hf Hf O O O O O Hf Hf Hf O O O O O Hf Hf Hf Hf Hf Hf O Hf O Hf Hf O O O O O Hf Hf O O Hf O O O Zr O O O O Zr Pr O Zr Zr O O Zr O O O Zr O O Pr O O O", "tags": "01101001111001001110010101100011110000111111101110000111000000000011100122111121112121122122212112121221121221212121121212212222112211112122211211111111111111111111111", "positions_angstrom": [[1.5, 6.109, 8.498], [1.208, 8.419, 17.51], [0.605, 10.388, 11.392], [9.453, 1.032, 5.171], [8.985, 8.719, 11.343], [4.208, 8.184, 6.177], [9.647, 2.476, 5.966], [9.048, 5.045, 10.881], [10.041, 9.553, 10.445], [3.756, 8.63, 11.902], [7.139, 3.617, 9.291], [3.072, 6.487, 8.365], [7.533, 4.379, 7.868], [9.907, 4.594, 12.215], [8.498, 3.562, 5.553], [2.8, 2.696, 7.491], [2.235, 1.295, 9.779], [0.827, 2.678, 11.327], [5.24, 6.634, 11.606], [9.347, 2.106, 7.529], [7.524, 4.675, 6.281], [0.246, 3.241, 12.74], [7.769, 8.031, 7.61], [2.392, 1.04, 12.592], [6.704, 9.218, 7.64], [0.182, 6.965, 8.864], [7.781, 5.894, 11.407], [3.265, 4.152, 5.406], [8.193, 6.123, 5.897], [9.105, 8.671, 5.37], [1.577, 1.249, 11.223], [6.901, 8.722, 13.165], [9.282, 0.251, 9.635], [8.474, 8.697, 12.886], [9.963, 10.041, 5.683], [0.976, 9.902, 5.163], [5.645, 8.907, 6.455], [2.952, 1.328, 8.355], [5.89, 0.649, 11.06], [7.213, 1.478, 13.29], [6.241, 5.377, 11.58], [3.682, 7.098, 11.353], [8.591, 6.891, 15.153], [5.813, 1.327, 12.52], [9.858, 6.013, 9.879], [2.338, 2.895, 5.934], [9.492, 5.562, 15.572], [3.645, 6.891, 9.77], [6.051, 4.402, 10.249], [3.351, 7.867, 7.53], [0.69, 3.065, 5.802], [9.98, 10.101, 7.305], [4.397, 5.188, 6.044], [5.838, 0.648, 9.454], [6.094, 9.526, 9.127], [4.825, 2.593, 12.574], [5.934, 4.643, 5.841], [2.359, 10.478, 5.778], [3.961, 5.355, 7.613], [3.424, 9.337, 5.357], [2.252, 0.192, 7.411], [2.692, 1.472, 5.184], [4.458, 0.77, 8.619], [8.807, 7.499, 6.503], [10.143, 7.243, 7.366], [4.354, 6.725, 5.43], [0.338, 8.43, 9.584], [8.54, 3.699, 10.135], [6.672, 2.072, 9.101], [9.003, 0.622, 8.087], [7.481, 0.161, 7.657], [2.455, 6.294, 11.978], [3.53, 4.923, 23.116], [4.68, 3.172, 23.541], [7.598, 8.712, 19.395], [8.56, 1.097, 14.725], [8.054, 4.326, 16.562], [-0.103, 6.695, 17.441], [9.93, 3.181, 23.545], [0.558, 1.183, 17.881], [0.956, 6.692, 19.703], [0.815, 4.859, 17.765], [2.238, 3.179, 23.492], [9.281, 9.908, 13.581], [5.0, 4.923, 21.727], [8.189, 3.208, 18.349], [4.281, 6.304, 16.545], [4.999, 8.424, 21.725], [9.926, 10.18, 23.54], [5.087, 6.845, 18.259], [7.484, 10.179, 23.49], [7.526, 8.428, 21.533], [5.001, 1.426, 21.722], [6.304, 10.248, 19.92], [2.235, 10.176, 23.488], [-0.118, 0.364, 15.574], [3.147, 3.356, 18.222], [2.279, 1.431, 21.533], [9.335, 8.237, 18.553], [2.277, 8.43, 21.528], [8.671, 0.068, 18.992], [4.677, 10.175, 23.538], [4.674, 6.673, 23.54], [8.017, 0.102, 16.361], [4.84, 3.048, 17.092], [0.865, 10.181, 22.015], [1.941, 1.358, 19.26], [7.528, 4.927, 21.535], [9.926, 6.677, 23.541], [6.282, 8.533, 17.876], [7.483, 6.682, 23.491], [3.851, 3.796, 15.267], [6.118, 3.175, 22.015], [7.327, 1.529, 19.34], [0.868, 3.182, 22.017], [1.272, 10.049, 19.91], [6.555, 6.768, 19.848], [7.53, 1.43, 21.534], [3.724, 8.487, 17.959], [7.487, 3.179, 23.492], [2.089, 4.807, 19.274], [3.528, 8.424, 23.113], [8.778, 8.428, 23.118], [7.379, 4.827, 19.435], [6.114, 6.675, 22.016], [8.781, 4.927, 23.119], [2.234, 6.68, 23.484], [3.533, 1.425, 23.116], [8.629, 5.705, 18.07], [9.723, 9.993, 17.317], [6.116, 10.176, 22.015], [-0.251, 8.43, 21.728], [1.141, 3.162, 19.958], [6.303, 3.194, 20.019], [4.574, 1.398, 15.954], [3.493, 0.514, 18.402], [8.782, 1.43, 23.12], [2.171, 8.291, 19.329], [-0.249, 1.434, 21.729], [2.279, 4.925, 21.531], [0.863, 6.679, 22.012], [5.964, 1.534, 17.916], [4.107, 6.999, 14.199], [-0.251, 4.929, 21.726], [3.706, 1.997, 14.181], [6.305, 3.78, 15.828], [10.105, 1.942, 13.452], [9.034, 2.85, 15.723], [4.432, 9.238, 15.552], [2.892, 7.84, 16.008], [0.843, 2.907, 16.172], [5.914, 4.904, 18.067], [4.917, 8.78, 13.506], [5.209, 5.357, 14.799], [6.066, 4.828, 13.086], [9.294, 8.005, 16.089], [0.955, -0.023, 13.904], [1.244, 3.902, 13.833], [2.063, 1.282, 15.041], [1.456, 6.474, 15.834], [4.951, 10.246, 17.292], [7.095, 6.329, 15.42], [4.91, 0.319, 13.484], [0.964, 6.282, 13.609], [9.025, 7.283, 13.597], [1.786, 8.755, 14.352], [3.482, 6.424, 19.385]]}, "notes_on_the_results": {"known_limit": "Where our DFT code holds a lanthanide's 4f shell in the core, it uses pslibrary's PAW files with an added f projector. That projector was set by agreement with VASP, so a repeat in VASP isn't wholly independent. "}, "run_times": ["melt and quench of 2 cells with the learned potential PET-MAD, 64 runs (167 atoms): 2,138 to 7,939 s each on 4 vCPUs (AMD EPYC, Intel Xeon).", "r²SCAN relaxation in our DFT code, 128 runs (167 atoms): 136 to 1,283 s each on 16 vCPUs (AMD EPYC, Intel Xeon).", "HSE06 single point in our DFT code, 4 runs (167 atoms): 531 to 1,352 s each on 16 vCPUs (AMD EPYC, Intel Xeon)."]}